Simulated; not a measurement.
{"formula": "CaTiNbIr2", "space_group": "I-4m2", "property": "Bader charges", "method": {"name": "r²SCAN, with Bader's analysis of the density", "program": "our DFT code", "known_error": "In our tests on over 100 crystals, our DFT code's and VASP's mean charges of an element differed by 0.01 e in the median, and by about 0.3 e at most, in perchlorates, where our DFT code's match a calculation with all the electrons."}, "notes": ["A Bader charge is not an oxidation state: in a salt it's usually smaller, and in an alloy it also counts how the atoms share the space.", "Our own script averages the atoms' charges, and gives any maximum of the density on a bond between two like atoms of a non-metal or metalloid to those atoms.", "Electrons between the atoms, as in an electride, count as an atom's unless the density has a maximum there.", "The values leave out spin–orbit coupling."], "values": {"mean_charges_e": {"Ca": 1.41, "Ti": 1.41, "Nb": 1.13, "Ir": -1.98}, "mean_basin_volumes_Å3": {"Ca": 13.8, "Ti": 11.0, "Nb": 15.9, "Ir": 29.7}}, "structure": {"cell": {"a": 4.36, "c": 10.533}, "sites": [["Ca", "2a", 0, 0, 0], ["Ti", "2c", 0, 0.5, 0.25], ["Nb", "2d", 0, 0.5, 0.75], ["Ir", "4e", 0, 0, 0.3781]], "relaxed_in": "r²SCAN", "starting_structure": "a calculated one from the Open Quantum Materials Database"}, "ground_state": {"method": "r²SCAN", "program": "our DFT code", "energy_above_hull_meV_per_atom": 0, "magnetic_order": "none"}, "run_times": {"this_property": ["Our DFT code, r²SCAN single point with Bader charges (5 atoms, 864 k-points): 22 s on 4 vCPUs (AMD EPYC)."]}}